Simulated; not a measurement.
{"material": "amorphous SiO₂/largely crystalline HfO₂ with an oxide layer of Hg, at 3.6×10¹⁴ cations/cm²", "family": "thinner and thicker dipole layers between amorphous silica and largely crystalline hafnia", "design": {"dopant": "Hg", "codopant": null, "share": 50, "cations": 4}, "added_cations_1e14_per_cm2": {"Hg": 3.63}, "method": "Learned potentials made this structure. NEP89 quenched the two films, and PET-MAD relaxed them, and then, with every mass set to 25 u, melted the middle of the stack at 5000 K, held it at 3200 K for 4.5 ps, cooled it to 1400 K in 9 ps and then to 100 K, and relaxed it. r²SCAN at 500 eV (PAW, Γ point, dipole correction) then relaxed it for up to 12 steps, towards 0.12 eV/Å. Atoms tagged 0 stayed where the potentials put them, and those tagged 2 moved as one body. The undoped stacks' and crystalline oxides' values were calculated beforehand in the DFT code, with the same PAW files. A threshold shift is the vacuum step of a blank, which is the same stack with a layer of HfO₂, less this stack's. The blank's layer has as many cations as this one. What HSE06 adds to the blank is taken from a blank with eight. No cell was tested for whether bonds still join the silica to the hafnia.", "check_against_measurements": "At this dose the method failed its check. With La, Al and Y, mean shifts from the blank were 0.165 V off, where predicting no shift gives 0.166, though the three came out in the measured order. From the stack with no layer, which wasn't the check's zero, they were 0.05 V off. The measured values were interpolated or scaled from other doses, and the other elements and quantities are unchecked at this one. No measured shift was compared for Hg.", "limits": "There is no silicon channel, gate metal or fixed charge, and the layer was put at the interface by hand. The potentials have no explicit long-range electrostatics. PET-MAD's energies favour large dipoles more than r²SCAN's do, so it probably exaggerates differences between layers. The slab's free faces can set its gap. The melt's height is fixed by an assumed volume for each oxide, which the added thickness mostly repeats.", "note": "This is one small glass. Its step scatters from glass to glass by 0.6 to 1.2 V, depending on the layer, so only the mean of many is a prediction. A state's shares are as the DFT code divides it among the atoms, and another division would give other shares.", "zero_of_the_shifts": "The blank only adds HfO₂ to HfO₂, which should shift nothing, yet its vacuum step lies 0.21 ± 0.05 V from that of the stack with no layer, for an unknown cause. So the zero of these shifts is unsure by about that much, and those from the blank were mostly more negative than the measured ones.", "threshold_shift_of_all_cells_V": {"mean": -0.625, "standard_error": 0.087, "cells": 96, "mean_from_the_stack_with_no_layer": -0.365}, "left_out_of_the_mean_because": "the gap was under 0.2 eV", "r2SCAN": {"vacuum_step_hafnia_less_silica_eV": -0.178, "slab_gap_eV": 0.168, "highest_filled_state_shares": {"O": 0.91, "Si": 0.0, "Hf": 0.06, "Hg": 0.03}, "lowest_empty_state_shares": {"O": 0.47, "Si": 0.03, "Hf": 0.01, "Hg": 0.49}, "threshold_shift_V": -1.364, "largest_force_left_eV_per_angstrom": 0.205, "dopants": {"Hg": {"effective_coordination_number": 3.3, "oxygen_bond_angstrom": 2.216, "share_of_its_oxygens_on_Si": 0.6, "share_of_its_oxygens_on_Hf": 0.67}}, "Si_O_Si_bridges": 40, "oxygens_on_one_Si": 16, "O_O_bonds": 0}, "structure_from_the_learned_potentials": {"cell_angstrom": [10.5, 10.5, 28.0], "elements": "O Si Si Si O O O Si O O O O O O O Si O O Si Si O O Si O O Si O O Si O Si O Si O Si O O O Si O O O O O Si Si O O O Si O O O O Si O O Si O O O O O Si O Si O Si Si Si O O O O O Hf O Hf O O Hf Hf Hf Hf Hf O O O Hf O O O O Hf O Hf O O O O O O O O O O O O O Hf O Hf Hf O Hf Hf O O O O Hf Hf O O O Hf O O Hf O Hf Hf Hf O O O Hf O O O O Hf O O Hg O O O Hg Hg Hg O", "tags": "11101010011010101100010010001110100001111110111101101010100001010011101011112111111121212122222122121222122212212221111121112221112222112212212111111111", "positions_angstrom": [[9.198, 9.936, 15.769], [5.655, 9.327, 10.293], [0.18, 9.342, 16.213], [6.634, 8.382, 7.659], [8.533, 2.538, 18.998], [3.826, 2.789, 8.974], [6.359, 8.806, 11.653], [9.465, 2.589, 8.427], [0.504, 2.255, 7.963], [7.729, 4.413, 13.607], [9.787, 7.639, 11.161], [0.215, 10.23, 7.921], [4.214, 8.62, 10.126], [9.564, 5.928, 6.24], [5.99, 1.299, 12.751], [0.152, 10.073, 6.285], [10.068, 3.881, 12.34], [6.678, 2.748, 10.6], [8.408, 1.641, 5.99], [4.251, 2.934, 7.434], [5.741, 6.997, 7.661], [2.678, 9.131, 12.24], [5.97, 5.375, 7.582], [7.142, 5.053, 6.518], [7.074, 6.882, 13.15], [5.689, 0.572, 6.252], [8.088, 7.968, 7.116], [10.138, 7.206, 8.55], [9.723, 4.246, 10.823], [9.466, 2.889, 14.67], [6.78, 4.333, 10.516], [8.391, 1.663, 7.625], [3.018, 2.389, 10.379], [6.766, 9.087, 9.101], [2.854, 0.858, 6.298], [1.548, 0.157, 5.626], [4.211, 0.313, 5.582], [1.692, 1.368, 10.034], [0.249, 6.985, 10.044], [8.194, 0.748, 11.322], [5.842, 4.929, 11.746], [6.594, 10.107, 16.434], [2.712, 3.781, 11.129], [4.683, 4.481, 7.135], [6.352, 8.328, 13.202], [3.004, 8.008, 11.115], [1.205, 10.045, 15.127], [9.607, 2.797, 10.032], [3.076, 2.492, 6.373], [6.684, 1.277, 11.28], [0.267, 5.36, 10.271], [6.43, 4.784, 9.018], [8.245, 4.92, 10.801], [9.149, 4.119, 8.03], [6.529, 5.385, 13.225], [2.651, 0.53, 7.908], [1.736, 7.659, 10.122], [9.586, 7.378, 7.017], [9.504, 0.503, 5.592], [8.792, 3.213, 5.591], [6.974, 1.133, 5.402], [3.667, 1.497, 11.584], [6.045, 9.573, 6.746], [4.411, 1.602, 13.057], [5.433, 1.809, 7.289], [8.686, 4.574, 6.537], [7.432, 9.264, 13.986], [7.702, 9.322, 15.572], [9.357, 4.202, 13.776], [1.196, 0.878, 8.542], [5.674, 0.429, 10.318], [10.424, 8.464, 6.119], [1.117, 2.18, 19.073], [5.114, 10.097, 18.659], [10.176, 2.24, 17.116], [3.188, 6.105, 18.434], [10.165, 1.227, 20.783], [3.009, 2.678, 18.354], [4.708, 7.566, 18.904], [5.945, 3.135, 16.388], [4.316, 4.383, 15.781], [10.266, 3.821, 18.31], [8.928, 6.658, 17.314], [6.767, 9.117, 18.393], [6.665, 5.006, 22.172], [3.113, 2.987, 16.411], [4.916, 8.958, 22.536], [4.96, 2.496, 18.98], [4.916, 7.59, 21.066], [4.91, 4.914, 17.844], [3.16, 3.756, 20.586], [6.664, 6.474, 20.777], [10.168, 3.755, 20.589], [10.164, 5.005, 22.175], [3.162, 1.226, 20.781], [9.905, 0.84, 18.536], [4.912, 3.709, 22.536], [1.417, 8.955, 22.538], [3.038, 5.94, 16.454], [10.164, 6.474, 20.782], [1.89, 4.503, 18.527], [1.417, 3.708, 22.548], [1.414, 0.898, 22.598], [8.414, 0.901, 22.597], [0.522, 9.916, 17.682], [8.411, 6.153, 22.595], [6.672, 3.754, 20.589], [4.916, 0.899, 22.59], [7.61, 7.869, 16.362], [4.915, 2.34, 21.065], [6.672, 9.003, 20.583], [3.146, 9.054, 14.436], [1.414, 7.59, 21.063], [1.413, 6.151, 22.596], [8.415, 7.592, 21.064], [1.22, 6.081, 15.338], [2.435, 4.843, 14.226], [1.948, 7.625, 18.824], [1.875, 7.574, 14.34], [3.815, 0.554, 14.137], [10.165, 10.252, 22.169], [3.298, 9.316, 18.347], [2.944, 0.75, 17.866], [4.937, 8.346, 13.905], [3.166, 6.475, 20.781], [6.667, 10.255, 22.168], [10.167, 9.004, 20.582], [8.213, 10.372, 18.617], [6.505, 3.669, 18.217], [8.17, 4.885, 17.909], [1.414, 2.342, 21.072], [8.417, 2.344, 21.07], [3.164, 10.251, 22.168], [8.42, 3.709, 22.547], [0.031, 5.396, 17.081], [8.319, 7.593, 18.918], [3.164, 5.004, 22.173], [6.668, 1.226, 20.778], [3.471, 8.927, 16.415], [4.916, 6.152, 22.598], [8.418, 8.958, 22.539], [3.542, 4.828, 12.627], [3.164, 9.003, 20.581], [3.484, 6.622, 11.788], [0.28, 1.417, 14.765], [5.193, 5.369, 14.137], [0.01, 7.739, 16.276], [10.022, 5.519, 14.404], [4.798, 0.944, 16.387], [0.95, 0.257, 12.252], [9.012, 9.449, 11.26], [4.268, 3.099, 13.627]]}, "structure_after_r2SCAN": {"cell_angstrom": [10.5, 10.5, 28.0], "elements": "O Si Si Si O O O Si O O O O O O O Si O O Si Si O O Si O O Si O O Si O Si O Si O Si O O O Si O O O O O Si Si O O O Si O O O O Si O O Si O O O O O Si O Si O Si Si Si O O O O O Hf O Hf O O Hf Hf Hf Hf Hf O O O Hf O O O O Hf O Hf O O O O O O O O O O O O O Hf O Hf Hf O Hf Hf O O O O Hf Hf O O O Hf O O Hf O Hf Hf Hf O O O Hf O O O O Hf O O Hg O O O Hg Hg Hg O", "tags": "11101010011010101100010010001110100001111110111101101010100001010011101011112111111121212122222122121222122212212221111121112221112222112212212111111111", "positions_angstrom": [[9.327, 9.778, 15.632], [5.682, 9.269, 10.305], [0.276, 9.106, 16.051], [6.634, 8.382, 7.659], [8.671, 2.179, 18.79], [3.826, 2.789, 8.974], [6.444, 8.654, 11.584], [9.465, 2.589, 8.427], [0.504, 2.255, 7.963], [7.63, 4.225, 13.608], [9.875, 7.631, 11.157], [0.215, 10.23, 7.921], [4.234, 8.585, 10.119], [9.564, 5.928, 6.24], [6.004, 1.32, 12.759], [0.152, 10.073, 6.285], [10.027, 3.947, 12.375], [6.744, 2.684, 10.549], [8.408, 1.641, 5.99], [4.251, 2.934, 7.434], [5.741, 6.997, 7.661], [2.603, 9.013, 12.168], [5.97, 5.375, 7.582], [7.142, 5.053, 6.518], [7.102, 6.706, 13.111], [5.689, 0.572, 6.252], [8.088, 7.968, 7.116], [10.138, 7.206, 8.55], [9.711, 4.244, 10.839], [9.351, 2.552, 14.419], [6.786, 4.282, 10.491], [8.391, 1.663, 7.625], [3.013, 2.383, 10.35], [6.766, 9.087, 9.101], [2.854, 0.858, 6.298], [1.548, 0.157, 5.626], [4.211, 0.313, 5.582], [1.682, 1.33, 10.054], [0.278, 6.944, 10.011], [8.235, 0.704, 11.397], [5.812, 4.817, 11.706], [6.76, 9.955, 16.335], [2.672, 3.748, 11.097], [4.683, 4.481, 7.135], [6.45, 8.18, 13.128], [3.012, 7.914, 11.025], [1.288, 9.88, 14.965], [9.615, 2.794, 10.038], [3.076, 2.492, 6.373], [6.729, 1.245, 11.302], [0.271, 5.329, 10.261], [6.43, 4.784, 9.018], [8.232, 4.906, 10.791], [9.149, 4.119, 8.03], [6.468, 5.242, 13.185], [2.651, 0.53, 7.908], [1.778, 7.582, 10.011], [9.586, 7.378, 7.017], [9.504, 0.503, 5.592], [8.792, 3.213, 5.591], [6.974, 1.133, 5.402], [3.667, 1.47, 11.545], [6.045, 9.573, 6.746], [4.413, 1.544, 13.037], [5.433, 1.809, 7.289], [8.686, 4.574, 6.537], [7.558, 9.109, 13.872], [7.828, 9.152, 15.461], [9.257, 4.05, 13.81], [1.196, 0.878, 8.542], [5.695, 0.367, 10.399], [10.424, 8.464, 6.119], [1.244, 1.815, 18.882], [5.278, 9.715, 18.519], [10.345, 1.986, 16.883], [3.336, 5.763, 18.252], [10.311, 0.819, 20.604], [3.168, 2.331, 18.237], [4.839, 7.195, 18.72], [6.231, 2.835, 16.265], [4.644, 4.019, 15.767], [10.464, 3.55, 18.184], [9.039, 6.305, 17.062], [6.952, 8.747, 18.252], [6.811, 4.598, 21.992], [3.351, 2.681, 16.3], [5.062, 8.55, 22.357], [5.136, 2.118, 18.789], [5.062, 7.182, 20.886], [5.118, 4.587, 17.746], [3.307, 3.348, 20.406], [6.811, 6.066, 20.598], [10.314, 3.347, 20.409], [10.31, 4.597, 21.995], [3.309, 0.818, 20.601], [10.04, 0.539, 18.366], [5.058, 3.301, 22.357], [1.564, 8.547, 22.358], [3.145, 5.52, 16.263], [10.31, 6.066, 20.602], [2.044, 4.122, 18.377], [1.563, 3.3, 22.369], [1.56, 0.49, 22.419], [8.561, 0.493, 22.418], [0.675, 9.638, 17.507], [8.557, 5.745, 22.416], [6.818, 3.346, 20.409], [5.062, 0.491, 22.411], [7.729, 7.703, 16.233], [5.061, 1.932, 20.885], [6.818, 8.595, 20.403], [3.244, 8.851, 14.412], [1.56, 7.182, 20.884], [1.56, 5.743, 22.416], [8.562, 7.184, 20.884], [1.31, 5.848, 15.291], [1.989, 4.63, 13.883], [2.1, 7.265, 18.622], [2.041, 7.333, 14.28], [3.745, 0.406, 13.966], [10.311, 9.844, 21.989], [3.458, 8.976, 18.259], [3.098, 0.402, 17.702], [5.027, 8.258, 13.795], [3.313, 6.067, 20.602], [6.813, 9.847, 21.988], [10.313, 8.596, 20.402], [8.418, 9.974, 18.495], [6.756, 3.296, 18.139], [8.366, 4.523, 17.709], [1.56, 1.934, 20.893], [8.563, 1.936, 20.891], [3.31, 9.843, 21.988], [8.566, 3.301, 22.368], [0.258, 5.245, 17.116], [8.432, 7.177, 18.706], [3.31, 4.596, 21.993], [6.814, 0.818, 20.598], [3.588, 8.583, 16.312], [5.063, 5.744, 22.419], [8.564, 8.55, 22.359], [3.42, 4.778, 12.645], [3.31, 8.595, 20.401], [3.486, 6.564, 11.747], [0.33, 1.282, 14.756], [5.134, 5.263, 14.105], [0.067, 7.518, 16.047], [9.827, 5.25, 14.706], [4.967, 0.634, 16.416], [1.424, 0.306, 12.38], [9.032, 9.402, 11.231], [4.21, 3.025, 13.629]]}, "run_times": ["melt and quench of 2 cells with the learned potential PET-MAD, 64 runs (152 atoms): 1,968 to 5,319 s each on 4 vCPUs (AMD EPYC, Intel Xeon).", "r²SCAN relaxation, 122 runs (152 atoms): 125 to 1,780 s each on 16 vCPUs (AMD EPYC, Intel Xeon).", "HSE06 single point, 4 runs (152 atoms): 335 to 426 s each on 16 vCPUs (AMD EPYC)."]}